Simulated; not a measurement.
{"formula": "MgZn4Co6O16", "space_group": "Cm", "property": "a calculation that gave no result", "of": {"calculation": "a fit to the energies of spin orders", "settings": {"transition": "Curie"}}, "method": {"name": "a fit to the energies of spin orders, for the crystal as relaxed in r²SCAN+U (U = 2.3 eV on Co)", "program": "The DFT code for the ground state"}, "notes": ["The remaining notes are on the crystal's structure and ground state.", "In our tests on oxides, the gap in r²SCAN with a U missed measured ones by 0.5 eV on average, and was about as often too wide as too narrow.", "r²SCAN+U can choose the wrong magnetic order, or give one to a crystal that really has none.", "With a U, an order of the d orbitals can distort a crystal far more than it really does."], "caution": "The crystal's structure or ground state is in some doubt; see the notes after the results.", "structure": {"cell": {"a": 9.867, "b": 5.674, "c": 9.428, "beta": 90.08}, "sites": [["Mg", "2a", 0, 0, 0], ["Zn", "2a", 0.3302, 0, 0.0085], ["Zn", "2a", 0.3362, 0, 0.3897], ["Zn", "2a", 0.6631, 0, 0.4944], ["Zn", "2a", 0.6645, 0, 0.9016], ["Co", "2a", 0.1632, 0, 0.7072], ["Co", "2a", 0.8323, 0, 0.2251], ["Co", "4b", 0.0835, 0.2505, 0.2247], ["Co", "4b", 0.4143, 0.2514, 0.707], ["O", "2a", 0.1582, 0, 0.1108], ["O", "2a", 0.3303, 0, 0.6053], ["O", "2a", 0.4794, 0, 0.8256], ["O", "2a", 0.5197, 0, 0.3394], ["O", "2a", 0.6648, 0, 0.1123], ["O", "2a", 0.8399, 0, 0.611], ["O", "2a", 0.9972, 0, 0.8051], ["O", "2a", 0.9996, 0, 0.3245], ["O", "4b", 0.076, 0.2364, 0.6124], ["O", "4b", 0.2429, 0.2774, 0.3349], ["O", "4b", 0.2566, 0.2242, 0.8234], ["O", "4b", 0.4176, 0.2645, 0.115]], "relaxed_in": "r²SCAN+U (U = 2.3 eV on Co)", "starting_structure": "a calculated one from the Alexandria database"}, "ground_state": {"method": "r²SCAN+U", "program": "dft", "energy_above_hull_meV_per_atom": 141, "magnetic_order": "ferromagnetic", "kind_of_order_is_decided_in_this_method": false}, "notes_on_the_results": {"notes": ["The calculation in r²SCAN+U (U = 2.3 eV on Co) gave no ordering temperature. The couplings were to be fitted to the energies of collinear orders. 14 runs were made, in cells of up to 54 atoms, of which 6 are left out, for moments that changed their sizes or directions. The k-meshes have 45 to 75 points. That leaves too few to fix the couplings, so there are no values. Spins that turn over or change size with their order don't follow a Heisenberg model.", "The remaining notes are on the crystal's structure and ground state.", "The crystal's structure is within 0.1 Å of space group P3m1.", "The crystal's relaxation began in space group P3m1 with 27 atoms in the primitive cell, and didn't keep that symmetry.", "The magnetic order is undecided, since the lowest states are too close to rank with confidence."]}, "run_times": {"this_calculation": ["r²SCAN+U single point, 14 runs (spin-polarised): from 22 s (27 atoms, 75 k-points) to 6.0 min (54 atoms, 45 k-points) on 16 vCPUs, summing to 29 min."]}}